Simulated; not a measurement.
{"formula": "ZnO", "space_group": "P6_3mc", "property": "point defect", "of": {"defect": "Au on Zn's site"}, "method": {"name": "r²SCAN supercell at one k-point, searched from several starting structures in PBEsol, corrected for its size, and set against HSE06's band edges, with the energies of the states that are stable or nearly so from a larger supercell of 140 atoms", "program": "VASP 6.6.1, with our DFT code for the band edges and the permittivity, and pydefect 0.10.1 for the correction", "known_error": "Twenty-nine levels of Ti to Cu, nearly all in tetrahedral semiconductors, were 0.2 eV from measured ones on average, but both in gaps of over 3.5 eV were 0.8 too high; formation energies were 0.5 eV off for Schottky and Frenkel pairs, nearly all in halides, and a like calculation of neutral oxygen vacancies was 0.8 eV off; those tests had no larger supercell and no 4d or 5d guest."}, "notes": ["Charges from +3 to −1 were calculated, in a supercell of 72 atoms whose images lie 9.7 Å apart. There, at one mean-value k-point, away from Γ, VASP relaxed 21 defect structures with PBEsol, and then, with r²SCAN, the best at each charge that the defect held. A relaxation stops, often at its first step in the second functional, once it is predicted to gain under 4 meV more in the first or 8 meV in the second, and that gain is counted. One that runs out of steps may have up to 50 meV left. The size correction (after Kumagai and Oba) uses a static permittivity of 8.8 to 9.7 by axis.", "Where Au has a partly filled d or f shell, its levels are less sure, since r²SCAN misplaces such a shell.", "O₂ is taken as no richer than at 1000 K and 1 bar, and all else is at 0 K.", "Spin–orbit coupling is left out, though it is strong in the 5d shell of Au, so any level or spin that involves that shell is less sure.", "The remaining notes are on the crystal's structure and ground state.", "The gap of an oxide of Zn, Cd, In or tetravalent Sn in r²SCAN is often half the real one."], "caution": "Some of these results are doubtful; see the notes after them.", "structure": {"cell": {"a": 3.235, "c": 5.212}, "sites": [["Zn", "2b", "1/3", "2/3", 0], ["O", "2b", "1/3", "2/3", 0.3795]], "relaxed_in": "r²SCAN", "starting_structure": "a measured one from the Crystallography Open Database"}, "values": {"host_band_gap_eV": 2.53, "stable_charges": [1, 0, -1], "transition_levels": [{"charges": "+1/0", "above_valence_band_eV": 0.83, "below_conduction_band_eV": 1.7}, {"charges": "0/-1", "above_valence_band_eV": 1.65, "below_conduction_band_eV": 0.88}], "formation_energy_with_fermi_level_at_valence_band_top_eV": {"+1": 2.06, "0": 2.9, "-1": 4.54}, "formation_energy_with_fermi_level_in_mid_gap_eV": 2.9, "growth_for_these_energies": {"favours_the_defect": "most", "chemical_potentials_from_elements_at_0_K_eV": {"Au": 0.0, "Zn": -2.17}, "in_equilibrium_with": ["elemental Au", "O₂ gas at 1000 K and 1 bar"]}, "unpaired_electrons": {"+1": 0, "0": 1, "-1": 0}, "capture_of_a_carrier": {"charge_before": -1, "captures": "hole", "zero_phonon_line_eV": 1.64, "relaxation_energy_eV": 0.47, "mean_phonon_energy_meV": 45, "huang_rhys_factor": null, "classical_barrier_to_nonradiative_capture_eV": 0.75, "emission_peak_if_radiative_eV": 1.18, "emission_width_at_300_K_eV": 0.41}}, "measured": ["Measured on ZnO (P63mc): defect level above the valence band 0.45 eV (for Au, acceptor, photoluminescence).", "Measured on ZnO (P63mc): defect level above the valence band 450 meV (for Au, acceptor, approximate).", "Measured on ZnO (P63mc): defect level above the valence band 450 meV, or 0.45 eV (for Au, acceptor, approximate).", "Measured on ZnO (P63mc): defect level above the valence band 450 meV (for Au, acceptor, on Zn site)."], "ground_state": {"method": "r²SCAN", "program": "our DFT code", "energy_above_hull_meV_per_atom": 0, "magnetic_order": "none"}, "notes_on_the_results": {"notes": ["Aligned by the mean electrostatic potential, HSE06's valence-band top lies 0.92 eV below r²SCAN's, and its conduction-band bottom 0.38 eV above r²SCAN's, whose gap is 1.23 eV with the supercell's settings. Unless it is said below, a deep level stays put while those edges move, so its depth changes by that edge's shift.", "With r²SCAN, VASP also relaxed the states that are stable or nearly so in a larger supercell, of 140 atoms whose images lie 12.4 Å apart, and corrected them likewise. That changed their energies by +0.06 eV at +1, +0.02 eV at 0 and −0.05 eV at −1. The results include those changes, while the structures, the relaxation that follows a capture and any other state's energy are the first cell's. Counting from the valence-band top, the first cell alone gave (+1/0) at 0.87 eV; (0/−1) at 1.72 eV.", "At a charge of +1, it has 4 O at 2.01 to 2.34 Å, where Zn had 4 O at 1.97 Å, and lies 0.6 Å off the site. At a charge of 0, with one unpaired electron and 50% of the atoms' spin on one Au and one O, it has 4 O at 2.03 to 2.42 Å, where Zn had 4 O at 1.97 Å, and lies 0.6 Å off the site. At a charge of −1, it has 2 O at 2.07 Å, where Zn had 4 O at 1.97 Å (of which 2 O are now 2.59 Å away), and lies 0.7 Å off the site.", "At a charge of −1 the defect can capture a hole from the valence-band top, which frees 1.64 eV. The atoms then move, by 13.8 amu^½ Å in mass-weighted distance, and give 0.47 eV to phonons, so the emission peaks at 1.18 eV. Of that relaxation, 0.22 eV is the correction for the cell's size, mostly for the ions' polarisation beyond it. The motion and its forces are only those within the cell. By the forces that set off that motion, the phonons' mean energy is 45 meV, and so the Huang–Rhys factor is 10. That makes the band 0.34 eV wide at half its height in the cold, and 0.41 eV at 300 K. The two states' parabolas cross 0.75 eV up, which is the classical barrier to capture without light. Any error in HSE06's gap passes into these energies. Stiff modes rule the phonons' mean energy, and far softer ones the atoms' motion, so that Huang–Rhys factor can't be trusted. This isn't the light of a transition within Au's own d or f shells, which wasn't calculated. In our tests in GaN, this method's emission peaks were 0.15 to 0.9 eV too low.", "With the Fermi level at the valence-band top, the formation energy is 3.57 eV at a charge of +3 and 3.96 eV at +2. By these runs those charges are never stable, and in a larger cell the defect may not keep them.", "The level (+1/0) lies inside r²SCAN's own valence band, and would leave the gap if it moved with that edge to HSE06's. Each charge's spin was chosen at a k-point that splits degenerate levels, and in PBEsol unless another came close there, so a higher one may be the true one. Only the nearest neighbours are listed, so longer bonds may be left out. HSE06 often makes so wide a gap too narrow, by a few tenths of an eV or, in the widest, by over 2 eV, so levels may lie further from one edge or both than is given, and one just inside the true gap may be missed. The edges' error also passes into the formation energies of charged states, and of those with a shallow or localised carrier.", "The functionals r²SCAN, HSE06 and DD-RSH-CAM agree that this defect can turn positive (a donor level) or negative (an acceptor level), but not on its charges: in r²SCAN and HSE06 it is stable at a charge of +1, 0 and −1; in DD-RSH-CAM at +3, +1, 0 and −1. A level counts here however deep it is, and needn't dope the crystal. Further charges may be stable in DD-RSH-CAM. Of the levels that can be compared, (+1/0) differs most: r²SCAN, HSE06 and DD-RSH-CAM put it 33%, 20% and 30% of the way up their gaps, and differ by 13% of the gap. These results aren't independent: each hybrid starts from r²SCAN's structures and spins and tries no other charge, and r²SCAN takes HSE06's band edges.", "Across a series of dopants on Zn's site in this crystal, r²SCAN and HSE06 mostly agree on the trend of the levels that both give as values. Among 14 dopants, 63 pairs of those levels have the same charges and lie at least 5% of the gap apart in some functional, and both put 62 of these pairs in the same order. That leaves out any level that one of them doesn't settle, on which they may agree less. On whether a dopant can turn positive, negative, both or neither anywhere in the gap, they agree for 13 of the 13 whose stable charges both give. DD-RSH-CAM has too few of those levels to be compared."]}, "run_times": {"this_property": ["Our DFT code, r²SCAN single point (4 atoms, 245 k-points): 4 s on 4 vCPUs (Intel Xeon Platinum 8488C).", "Our DFT code, HSE06 single point with band energies (4 atoms, 405 k-points, bands at 1 k-point): 16 s on 16 vCPUs (AMD EPYC).", "Our DFT code, r²SCAN single point with band energies (4 atoms, 486 k-points, bands at 4 k-points): 6 s on 4 vCPUs (Intel Xeon Platinum 8488C).", "Our DFT code, r²SCAN DFPT Γ-point phonons, permittivity and Born charges with their ground state (4 atoms, 600 k-points, further k-points of its own for the field's response): 44 s on 4 vCPUs (Intel Xeon).", "pydefect, finite-size charge corrections, 25 runs: 2 s each on 4 vCPUs, summing to 50 s.", "Its runs, timed or not, include those on the perfect crystal, and any on an element, but not those behind its hull of competing phases."]}}